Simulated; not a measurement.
{"formula": "Pr(NO3)(OH)2", "space_group": "P2_1", "property": "orbital make-up of the electronic states", "method": {"name": "r²SCAN+rVV10, with Löwdin's projections of the states", "program": "our DFT code", "known_error": "In our tests on 61 crystals, our DFT code and VASP agreed within 0.05 eV on a centre and 1 point on a share nine times in ten, but another choice of orbitals often changes a share by 10 to 60% of itself, and typically moves a centre by 0.1 eV, or by 0.3 for an early metal's d and 0.7 for a metal's p."}, "notes": ["Our DFT code projects the states on free atoms' orbitals, made orthogonal by Löwdin's method, and our own script averages over energy, so counts and shares are approximate.", "A shell's centre is the mean energy of the middle 80% of its filled states, over all its element's atoms, and its marks are the means around their 10% and 90% points. Its count includes its share of the bonds, so a formally empty shell has one too.", "What a shell has below the lowest energy that is counted, as in the 2s bands of N, O and F, is left out, so its count can be short.", "Energies are from the valence-band top, and states are counted down to −12 eV. A shell may have gaps between its marks, so its centre is a mean and needn't be a level. Weight in a distant band can pull a mark far out, and the centre too.", "The shares of the highest filled and the lowest empty state are means over any states that are degenerate with them. Those within 0.3 eV can differ, since a flatter band nearby can outweigh that state.", "The rest of the states lies in shells that aren't named, such as most elements' outer s, or in no orbital, as between the atoms. Most metals' empty p shells aren't projected on, so their neighbours' counts and shares take in part of that weight.", "The d shell of Pr is wide enough to take in part of the neighbours' states, so its weight in the filled states can be too high.", "The remaining notes are on the crystal's structure and ground state.", "Pr is calculated as trivalent, with its 4f electrons held in the core, so their moment and levels are left out. Its PAW file is pslibrary's, regenerated with an added f projector that was set by agreement with VASP.", "Pr's filled 4f level can really lie above the anions' bands, and narrow the gap greatly.", "The gap in r²SCAN+rVV10 is usually too narrow, unless a real 4f level lies inside it."], "values": {"filled_shells": {"Pr 5d": {"electrons_per_atom": 1.1, "centre_eV": -2.42, "lower_mark_eV": -6.3, "upper_mark_eV": -0.8}, "N 2p": {"electrons_per_atom": 1.8, "centre_eV": -7.64, "lower_mark_eV": -8.1, "upper_mark_eV": -7.1}, "H 1s": {"electrons_per_atom": 0.3, "centre_eV": -4.7, "lower_mark_eV": -6.8, "upper_mark_eV": -4.0}, "O 2p": {"electrons_per_atom": 4.6, "centre_eV": -2.43, "lower_mark_eV": -7.4, "upper_mark_eV": -0.4}}, "shares_within_0.3_eV_of_the_valence_band_top_percent": {"O 2p": 97, "Pr 5d": 1, "the rest": 2}, "shares_within_0.3_eV_of_the_conduction_band_bottom_percent": {"O 2p": 54, "N 2p": 38, "Pr 5d": 3, "H 1s": 1, "the rest": 3}, "shares_of_the_highest_filled_state_percent": {"O 2p": 96, "Pr 5d": 1, "the rest": 2}, "shares_of_the_lowest_empty_state_percent": {"O 2p": 52, "N 2p": 39, "Pr 5d": 4, "H 1s": 1, "the rest": 4}}, "structure": {"cell": {"a": 6.342, "b": 3.882, "c": 7.704, "beta": 98.84}, "sites": [["Pr", "2a", 0.2307, 0, 0.3985], ["N", "2a", 0.2795, 0.3923, 0.0585], ["H", "2a", 0.1118, 0.9955, 0.7657], ["H", "2a", 0.3365, 0.4801, 0.6892], ["O", "2a", 0.0296, 0.0016, 0.6488], ["O", "2a", 0.1602, 0.1337, 0.0573], ["O", "2a", 0.3129, 0.5331, 0.9235], ["O", "2a", 0.3677, 0.5034, 0.2081], ["O", "2a", 0.3773, 0.4945, 0.5734]], "relaxed_in": "r²SCAN+rVV10", "starting_structure": "a guess, made by putting other elements into another crystal's structure, and relaxing or resizing it with learned potentials"}, "ground_state": {"method": "r²SCAN+rVV10", "program": "our DFT code", "energy_above_hull_meV_per_atom": 0, "magnetic_order_without_4f_moments": "none"}, "run_times": {"this_property": ["Our DFT code, r²SCAN+rVV10 single point with density of states (18 atoms, 112 k-points, 1,008-point k-mesh for the density of states): 78 s on 16 vCPUs (Intel Xeon)."]}}